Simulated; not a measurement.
{"formula": "Y8Rh5C12", "space_group": "C2/m", "property": "phonon-limited electrical resistivity", "method": {"name": "Harmonic phonons and their coupling to the electrons by linear response in PBEsol, without spin–orbit coupling, and then the Boltzmann equation, whose result our own script scales to the converged plasma energy", "program": "dft", "known_error": "In our tests on 16 compounds, which were without spin–orbit coupling, it gave 0.45 to 1.6 times the measured resistivities, and typically 0.75 times."}, "notes": ["The mesh of phonons stands for a supercell 15 Å wide. The electrons' smearing of 0.4 eV, with which the phonons were calculated, can hide a weak charge-density wave. For the sums over the Fermi surface, the phonons and their coupling were interpolated onto a much denser mesh.", "The resistivity that is given without an axis is the inverse of the conductivity's mean over directions, the mean free path is a mean too, and the plasma energy a root mean square.", "In our tests on 19 superconductors, which were without spin–orbit coupling, λ in PBEsol missed the value inferred from experiment by a factor of 1.4 on average.", "It's in PBEsol since the DFT code's linear response in r²SCAN, as we've set it up, could have outlasted the time that we give a run."], "caution": "Some of these results are doubtful; see the notes after them.", "values": {"resistivity_300K_microohm_cm": 100, "principal_resistivity_300K_microohm_cm": [74, 86, 210], "directions_of_principal_resistivity": ["along b", "along c", "at 4° to a"], "resistivity_rise_300K_percent_per_K": 0.38, "resistivity_77K_microohm_cm": 17, "resistivity_of_8nm_wire_along_best_of_three_axes_300K_microohm_cm": 92, "current_weighted_mean_free_path_300K_nm": 4.3, "drude_lifetime_300K_fs": 9.6, "electronic_thermal_conductivity_by_wiedemann_franz_300K_W_per_m_K": 7.3, "plasma_energy_eV": 2.3, "principal_plasma_energy_eV": [1.5, 2.3, 2.8], "directions_of_principal_plasma_energy": ["at 8° to a", "at 4° to c", "along b"], "root_mean_square_fermi_speed_1e6_m_per_s": 0.37, "states_of_both_spins_at_fermi_level_per_eV_per_atom": 0.21, "electron_phonon_coupling_lambda": 0.48, "transport_electron_phonon_coupling": 0.49, "phonon_energy_below_which_half_of_the_transport_coupling_lies_meV": 11, "phonon_energy_below_which_half_of_the_resistivity_at_77K_lies_meV": 6.2}, "structure": {"cell": {"a": 27.878, "b": 3.559, "c": 7.392, "beta": 93.52}, "sites": [["Y", "4i", 0.2937, 0, 0.8809], ["Y", "4i", 0.3004, 0, 0.391], ["Y", "4i", 0.4122, 0, 0.1713], ["Y", "4i", 0.4536, 0, 0.7057], ["Rh", "2a", 0, 0, 0], ["Rh", "4i", 0.1091, 0, 0.4876], ["Rh", "4i", 0.117, 0, 0.1262], ["C", "4i", 0.0231, 0, 0.7557], ["C", "4i", 0.0482, 0, 0.6143], ["C", "4i", 0.1591, 0, 0.8833], ["C", "4i", 0.168, 0, 0.3466], ["C", "4i", 0.2069, 0, 0.8704], ["C", "4i", 0.2158, 0, 0.3673]], "relaxed_in": "r²SCAN", "starting_structure": "a calculated one from the Materials Project"}, "ground_state": {"method": "r²SCAN", "program": "dft", "energy_above_hull_meV_per_atom": 0, "magnetic_order": "none"}, "notes_on_the_results": {"notes": ["The values aren't for the structure given, but for the one to which it relaxes again in PBEsol, where its volume is 2.9% smaller.", "In μΩ cm, the resistivity is 1207 times the transport coupling, λ_tr, over the square of the plasma energy in eV, times 0.92 for how fully 300 K excites the phonons, and times 0.94 for the rest: the current favours the states that scatter least, and the bands change within kT of the Fermi level. The rise with temperature and the value at 77 K are by Ziman's formula, which at 77 K lay 10 to 80% above the full Boltzmann equation in our tests.", "The wire is a square one along b, the best of three directions at right angles, whose walls scatter every electron diffusely. Wires in other directions may differ: in our two tests on cubic metals, they gave up to 7% more in NiAl, and about twice as much in ReO₃.", "The mean free path isn't scaled to the converged plasma energy, and its convergence with the mesh for the Fermi surface wasn't checked. With an eighth of the points on the mesh for the Fermi surface, the resistivity comes out within 1%, and the wire's differs by 1%. The full mesh's density of states is within 3% of the converged one. The phonons' own mesh wasn't refined. At q = (0.5, 0.5, 0), q = (0.5, 0.5, −0.5), q = (1, 0, 0) and q = (1, 0, −0.5) in the reciprocal axes of the cell that is given, where a distortion would double the primitive cell, the phonons are merely interpolated, so an instability there could be missed."]}, "run_times": {"this_property": ["PBEsol single point (25 atoms, 40 k-points): 7 s on 4 vCPUs (AMD EPYC).", "PBEsol single point (25 atoms, 315 k-points): 15 s on 16 vCPUs (AMD EPYC).", "PBEsol relaxation (25 atoms, 144 k-points, 6 steps): 21 s on 16 vCPUs (AMD EPYC).", "PBEsol DFPT electron–phonon coupling with its ground state, Boltzmann resistivity and Eliashberg equations (25 atoms, 80 k-points, 10-point q-mesh, 2,160-point fine k- and q-mesh): 2.0 h on 60 vCPUs (Intel Xeon).", "Together these used 120 vCPU-hours."]}}